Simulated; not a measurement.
{"material": "amorphous Si₈₀Zn₂₀ oxide", "family": "silicate glasses and oxynitrides", "design": {"base": "Si", "second": "Zn", "second_percent": 20, "third": null, "third_percent": 0, "fourth": null, "fourth_percent": 0, "nitrogen": 0}, "nominal_atomic_percent": {"O": 64.29, "Si": 28.57, "Zn": 7.14}, "method": "One cell of this glass, which learned potentials quenched from the melt and DFT then relaxed. One cell's values scatter about the glass's. Springs kept the hot anions from pairing. So fast a quench leaves more disorder than a real glass has, and the composition may really crystallise or unmix. VASP then calculated the cells in r²SCAN+rVV10 at one k-point, without spin. A cell counts as relaxed if no force is over 0.15 eV/Å. A learned potential proposes how the ions follow a strain or a field, and directions in which it slides are pinned. That can leave one cell's modulus a fifth too high. The moduli are Voigt's averages, an upper bound. Neighbours are counted within 1.32 times the cation's usual distance to its three nearest anions, and their means are over the cations. The mean bond length averages each kind of bond's median. The formation energy is from the elements' crystals and molecules, whose runs had their own cutoff and k-meshes, with no correction. The electrons' responses are plain r²SCAN's. The spectrum is of independent electrons on a finer mesh, with the empty bands raised by HSE06's shift. Tauc's line is fitted where α is 30,000 to 200,000 per cm, and no gap is given where it ends well below the cells' lowest transitions. The index is at 633 nm, from ε∞ in a finite field, with that spectrum's dispersion.", "check_against_measurements": {"summary": "Against measurements on dense films and bulk glasses of oxides and oxynitrides, this method's mean error, and its root-mean-square error in a change, were: density 1% low and 5% (45 cases); Young's modulus 18% low and 21% (29 cases); index 1% high and 3% (34 cases); dielectric constant κ 3% low and 37% (76 cases); Tauc gap 13% low and 23% (31 cases, and 1 with no value). Over amorphous materials of all sorts, they were 1% high and 2% for 50 bond lengths, and 1% high and 13% for 53 coordination numbers. No formation energy or thermal conductivity was compared.", "properties": {"density": {"bar": "met", "least_change_taken_as_resolved": "12%"}, "Young's modulus": {"bar": "missed, with an error in a change of 21% (23% among films), against a bar of 11% and 64% for predicting no change", "least_change_taken_as_resolved": "26%"}, "refractive index": {"bar": "missed, with an error in a change of 4.1% among films, against a bar of 3.5% and 19% for predicting no change", "least_change_taken_as_resolved": "7%"}, "dielectric constant κ": {"bar": "missed, with an error in a change of 37% (45% among films), against a bar of 15% and 90% for predicting no change", "least_change_taken_as_resolved": "45%"}, "Tauc gap": {"bar": "missed, with an error in a change of 23%, against a bar of 9% and 39% for predicting no change", "least_change_taken_as_resolved": "26%"}, "mean bond length": {"bar": "missed, with an error in a change of 2.7% among films, against a bar of 2% and 22% for predicting no change", "least_change_taken_as_resolved": "4%"}, "mean coordination number": {"bar": "missed, with an error in a change of 13% (15% among films), against a bar of 10% and 69% for predicting no change", "least_change_taken_as_resolved": "17%"}}}, "atoms_in_the_cell": {"O": 63, "Si": 28, "Zn": 7}, "density_g_per_cm3": 2.671, "youngs_modulus_gpa": 67.047, "mean_coordination": 4.0, "mean_bond_length_angstrom": 1.693, "formation_energy_ev_per_atom": -2.728, "bulk_modulus_gpa": 38.284, "shear_modulus_gpa": 27.748, "failures": [], "structure_from_the_learned_potential": {"cubic_cell_side_angstrom": 11.223, "positions_angstrom": {"O": [[2.483, 2.254, 0.978], [8.671, 6.899, 5.543], [1.016, 3.638, 4.925], [10.779, 4.203, 2.773], [8.821, 11.148, 2.591], [8.044, 8.989, 6.928], [1.315, 11.077, 1.466], [6.86, 1.695, 2.335], [9.988, 9.255, 8.75], [8.779, 1.824, 10.328], [11.09, 1.591, 9.095], [2.155, 7.529, 7.874], [6.658, 6.718, 7.688], [2.485, 0.24, 8.504], [8.685, 5.238, 7.772], [4.369, 8.899, 3.763], [7.559, 2.15, 5.571], [5.379, 9.201, 7.449], [1.752, 8.448, 1.394], [6.398, 10.227, 2.667], [9.688, 2.591, 7.087], [6.358, 6.306, 0.94], [9.093, 4.439, 5.359], [9.771, 10.835, 10.847], [0.859, 1.889, 3.001], [5.849, 10.615, 5.183], [10.275, 8.395, 11.213], [11.112, 1.87, 0.544], [0.353, 9.542, 6.582], [9.048, 5.939, 0.344], [10.826, 6.1, 6.815], [3.278, 9.247, 9.622], [3.349, 0.261, 10.927], [7.877, 10.798, 9.036], [10.824, 9.402, 2.539], [5.149, 2.136, 0.474], [2.296, 6.953, 10.495], [5.073, 0.731, 7.274], [9.435, 11.091, 6.909], [6.235, 4.023, 7.674], [10.002, 2.29, 4.472], [3.473, 2.686, 9.746], [10.706, 11.04, 4.512], [2.956, 6.09, 1.703], [3.44, 10.105, 5.909], [0.353, 6.264, 0.752], [5.243, 3.907, 2.44], [1.952, 9.843, 3.668], [2.293, 7.791, 5.214], [2.341, 5.336, 6.379], [7.18, 5.281, 9.85], [4.373, 7.025, 6.431], [0.945, 10.056, 10.109], [0.829, 3.5, 7.549], [10.488, 3.874, 10.308], [3.098, 2.761, 6.431], [8.992, 9.229, 4.435], [10.742, 6.629, 9.445], [6.667, 8.269, 4.648], [7.296, 11.186, 0.404], [0.527, 0.938, 6.616], [7.347, 3.819, 0.804], [4.512, 7.148, 8.993]], "Si": [[7.088, 5.211, 8.256], [7.404, 5.36, 0.226], [9.342, 5.682, 6.319], [1.908, 3.777, 6.249], [10.626, 9.637, 10.259], [3.66, 1.9, 11.105], [10.359, 2.26, 10.389], [1.913, 6.9, 0.871], [2.494, 10.63, 9.885], [6.117, 2.945, 1.542], [8.761, 10.033, 7.917], [1.175, 1.475, 1.496], [7.316, 0.194, 2.028], [0.03, 3.064, 3.761], [1.171, 9.679, 2.249], [8.974, 2.829, 5.591], [8.081, 8.353, 5.412], [5.312, 7.565, 7.637], [10.81, 10.903, 6.086], [3.044, 7.698, 9.321], [10.338, 6.798, 10.997], [5.0, 10.527, 6.554], [11.141, 2.132, 7.576], [8.341, 0.269, 10.459], [2.776, 6.846, 6.441], [9.793, 10.221, 3.464], [5.854, 9.509, 3.989], [3.015, 9.106, 4.596]], "Zn": [[6.194, 2.358, 6.806], [10.662, 4.896, 8.603], [4.76, 5.567, 1.696], [11.206, 7.766, 7.734], [3.549, 1.947, 8.061], [1.932, 10.479, 7.074], [10.574, 4.394, 1.001]]}}, "structure_relaxed_by_dft": {"cubic_cell_side_angstrom": 11.187, "positions_angstrom": {"O": [[2.469, 2.254, 0.987], [8.681, 6.886, 5.53], [0.995, 3.615, 4.929], [10.747, 4.18, 2.76], [8.805, 11.11, 2.547], [8.004, 8.966, 6.897], [1.302, 11.035, 1.44], [6.85, 1.688, 2.345], [9.944, 9.245, 8.717], [8.729, 1.845, 10.292], [11.04, 1.566, 9.063], [2.155, 7.511, 7.84], [6.654, 6.697, 7.658], [2.471, 0.254, 8.484], [8.665, 5.211, 7.754], [4.346, 8.862, 3.733], [7.508, 2.127, 5.554], [5.368, 9.18, 7.443], [1.765, 8.42, 1.373], [6.382, 10.18, 2.65], [9.661, 2.586, 7.059], [6.349, 6.307, 0.978], [9.038, 4.417, 5.332], [9.72, 10.822, 10.804], [0.855, 1.864, 3.005], [5.832, 10.572, 5.163], [10.234, 8.384, 11.184], [11.063, 1.865, 0.55], [0.349, 9.502, 6.554], [9.028, 5.92, 0.35], [10.816, 6.05, 6.793], [3.265, 9.218, 9.595], [3.356, 0.268, 10.902], [7.831, 10.791, 8.985], [10.788, 9.341, 2.516], [5.135, 2.156, 0.496], [2.284, 6.917, 10.456], [5.049, 0.735, 7.253], [9.398, 11.066, 6.858], [6.21, 4.0, 7.678], [9.956, 2.263, 4.455], [3.454, 2.692, 9.727], [10.686, 10.999, 4.469], [2.952, 6.052, 1.708], [3.43, 10.055, 5.894], [0.353, 6.244, 0.757], [5.25, 3.905, 2.489], [1.937, 9.824, 3.654], [2.275, 7.752, 5.179], [2.346, 5.311, 6.366], [7.155, 5.287, 9.836], [4.369, 7.018, 6.398], [0.938, 10.034, 10.078], [0.857, 3.468, 7.54], [10.465, 3.867, 10.269], [3.127, 2.747, 6.397], [8.945, 9.208, 4.407], [10.713, 6.626, 9.41], [6.636, 8.214, 4.628], [7.242, 11.164, 0.389], [0.536, 0.931, 6.578], [7.33, 3.815, 0.82], [4.506, 7.112, 8.969]], "Si": [[7.072, 5.195, 8.244], [7.387, 5.358, 0.246], [9.322, 5.649, 6.298], [1.92, 3.755, 6.229], [10.581, 9.624, 10.224], [3.652, 1.907, 11.088], [10.316, 2.254, 10.353], [1.915, 6.868, 0.868], [2.489, 10.603, 9.863], [6.11, 2.946, 1.57], [8.721, 10.016, 7.876], [1.161, 1.466, 1.495], [7.292, 0.188, 2.013], [0.023, 3.039, 3.757], [1.167, 9.64, 2.231], [8.925, 2.807, 5.57], [8.053, 8.32, 5.387], [5.306, 7.543, 7.616], [10.777, 10.866, 6.044], [3.038, 7.668, 9.29], [10.311, 6.791, 10.964], [4.985, 10.493, 6.535], [11.111, 2.113, 7.546], [8.287, 0.288, 10.411], [2.773, 6.822, 6.411], [9.763, 10.179, 3.431], [5.834, 9.463, 3.969], [2.997, 9.075, 4.573]], "Zn": [[6.13, 2.366, 6.766], [10.673, 4.883, 8.57], [4.761, 5.564, 1.747], [11.16, 7.744, 7.698], [3.54, 1.942, 8.047], [1.931, 10.433, 7.065], [10.529, 4.394, 0.994]]}}, "run_times": ["melt and quench on the learned potential PET-MAD-S 1.6 (with VASP's single points, to correct its pressure), 6 runs (98 to 101 atoms): 7,512 to 8,126 s each on 4 vCPUs (AMD EPYC).", "r²SCAN+rVV10 relaxation in VASP, 6 runs (98 to 101 atoms): 575 to 4,090 s each on 16 vCPUs (AMD EPYC, Intel Xeon).", "r²SCAN response to a field in VASP, 4 runs (98 to 101 atoms): 1,590 to 2,271 s each on 16 vCPUs (AMD EPYC).", "r²SCAN response to a field in VASP (again, by damped steps, as the Born charges had missed their sum rule), 4 runs (98 to 101 atoms): 1,680 to 2,824 s each on 16 vCPUs (AMD EPYC, Intel Xeon).", "r²SCAN+rVV10 force constants in VASP, 4 runs (98 to 101 atoms): 867 to 1,365 s each on 16 vCPUs (AMD EPYC, Intel Xeon).", "r²SCAN+rVV10 elastic constants in VASP, 6 runs (98 to 101 atoms): 1,898 to 3,241 s each on 16 vCPUs (AMD EPYC, Intel Xeon).", "HSE06 levels in VASP, 4 runs (98 to 101 atoms): 171 to 245 s each on 16 vCPUs (AMD EPYC, Intel Xeon).", "r²SCAN optical spectrum in VASP, 4 runs (98 to 101 atoms): 456 to 879 s each on 16 vCPUs (AMD EPYC, Intel Xeon)."]}